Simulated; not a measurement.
{"formula": "TeSe2", "space_group": "P2_1", "property": "second-order optical susceptibility", "method": {"name": "r²SCAN perturbation theory to third order, for the electrons at low frequency with the ions held, on the structure from r²SCAN+rVV10", "program": "The DFT code, with our own scripts for the figures over directions", "known_error": "In our tests on CdTe, ZnGeP₂, GaAs and ZnO, whose gaps in r²SCAN are under 1.5 eV, the largest entries were 1.2, 1.2, 1.35 and 3.2 times those measured with infrared light (ZnO's by Zu et al., arXiv:2304.14532), and a smaller entry was far rougher."}, "notes": ["The response has local fields but no excitons, and keeps r²SCAN's own gap, which is about 1.1 eV on its k-mesh, though a mesh can miss the band edges.", "d is half of χ⁽²⁾, in Voigt's notation with x along a, y along b and z normal to both. Symmetry, and Kleinman's at low frequency, gives the entries that aren't listed, and all change sign in the inverted crystal.", "A powder's d is Kurtz and Perry's root mean square over orientations, which ignores phase matching. The largest d is a size, without its sign.", "The values leave out spin–orbit coupling.", "The remaining notes are on the crystal's structure and ground state.", "Without spin–orbit coupling, a narrow gap in r²SCAN+rVV10 of a compound of Sb, Te, Hg or Tl can be too wide as well as too narrow."], "structure": {"cell": {"a": 5.245, "b": 4.15, "c": 8.799, "beta": 102.66}, "sites": [["Te", "2a", 0.0989, 0, 0.2296], ["Se", "2a", 0.2839, 0.8975, 0.8781], ["Se", "2a", 0.489, 0.391, 0.331]], "relaxed_in": "r²SCAN+rVV10", "starting_structure": "a calculated one from the Alexandria database"}, "values": {"powder_d_pm_per_V": 192, "largest_d_with_pump_and_harmonic_polarised_alike_pm_per_V": 372, "light_polarised_for_that_d": "along b", "d_pm_per_V": {"d22": -372, "d16": -117, "d23": 97.3, "d14": -60.1}, "refractive_indices_for_light_polarised": {"along z": 2.793, "along b": 3.479, "along a": 3.798}, "miller_ratio_pm_per_V": 0.168}, "ground_state": {"method": "r²SCAN+rVV10", "program": "dft", "energy_above_hull_meV_per_atom": 28, "magnetic_order": "none"}, "notes_on_the_results": {"notes": ["Miller's ratio is the powder's d over the cube of the mean linear susceptibility. The run bounds its own numerical error at 0.75 pm/V in an entry of d.", "The remaining notes are on the crystal's structure and ground state.", "The crystal lies 28 meV per atom above another structure of this formula, one from the Materials Project in space group C2."]}, "run_times": {"this_property": ["r²SCAN DFPT Raman tensors and χ⁽²⁾ with their ground state (6 atoms, 90 k-points, 400-point k-mesh for the density and further k-points of its own for the field's response): 5.4 min on 16 vCPUs (Intel Xeon)."]}}